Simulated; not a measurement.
{"material": "amorphous SiO₂/largely crystalline HfO₂ with an oxide layer of 75% Sr and 25% Te", "family": "dipole layers between amorphous silica and largely crystalline hafnia", "design": {"dopant": "Te", "codopant": "Sr", "share": 75}, "added_cations_1e14_per_cm2": {"Sr": 5.44, "Te": 1.81}, "method": "Learned potentials made this structure. NEP89 quenched the two films, and PET-MAD relaxed them, and then, with every mass set to 25 u, melted the middle of the stack at 5000 K, held it at 3200 K for 4.5 ps, cooled it to 1400 K in 9 ps and then to 100 K, and relaxed it. r²SCAN at 500 eV (PAW, Γ point, dipole correction) then relaxed it for up to 12 steps, towards 0.12 eV/Å. Atoms tagged 0 stayed where the potentials put them, and those tagged 2 moved as one body. The undoped stacks' and crystalline oxides' values were calculated beforehand in the DFT code, with the same PAW files. A threshold shift is the vacuum step of a blank, which is the same stack with a layer of HfO₂, less this stack's.", "check_against_measurements": "This method missed its check: for six elements, differences between mean shifts were 0.32 V off, where 0.25 was allowed and predicting no change gives 0.44. That supports a large change's direction, and not its size. The other quantities are unchecked. Measured with Sr alone, in other stacks: the most negative of five caps of unknown dose (Kirsch et al., Applied Physics Letters, 2008), whose shifts were 0.25 to 0.6 V in size (Sivasubramani et al., VLSI Symposium 2007). No measured shift was compared for Te.", "limits": "There is no silicon channel, gate metal or fixed charge, and the layer was put at the interface by hand. The potentials have no explicit long-range electrostatics. PET-MAD's energies favour large dipoles more than r²SCAN's do, so it probably exaggerates differences between layers. The slab's free faces can set its gap. The melt's height is fixed by an assumed volume for each oxide, which the added thickness mostly repeats.", "note": "This is one small glass. Its step scatters from glass to glass by 0.6 to 1.2 V, depending on the layer, so only the mean of many is a prediction. A state's shares are as the DFT code divides it among the atoms, and another division would give other shares.", "zero_of_the_shifts": "The blank only adds HfO₂ to HfO₂, which should shift nothing, yet its vacuum step lies 0.26 ± 0.05 V from that of the stack with no layer, for an unknown cause. So the zero of these shifts is unsure by about that much, and those from the blank were mostly more negative than the measured ones.", "threshold_shift_of_all_cells_V": {"mean": -1.175, "standard_error": 0.09, "cells": 128, "mean_from_the_stack_with_no_layer": -0.911}, "r2SCAN": {"vacuum_step_hafnia_less_silica_eV": -1.478, "slab_gap_eV": 3.692, "highest_filled_state_shares": {"Si": 0.01, "O": 0.95, "Hf": 0.01, "Te": 0.0, "Sr": 0.02}, "lowest_empty_state_shares": {"Si": 0.02, "O": 0.45, "Hf": 0.03, "Te": 0.46, "Sr": 0.04}, "threshold_shift_V": -0.3, "largest_force_left_eV_per_angstrom": 0.302, "dopants": {"Sr": {"effective_coordination_number": 5.36, "oxygen_bond_angstrom": 2.543, "share_of_its_oxygens_on_Si": 0.62, "share_of_its_oxygens_on_Hf": 0.5}, "Te": {"effective_coordination_number": 3.14, "oxygen_bond_angstrom": 1.916, "share_of_its_oxygens_on_Si": 0.5, "share_of_its_oxygens_on_Hf": 0.17}}, "Si_O_Si_bridges": 42, "oxygens_on_one_Si": 13, "O_O_bonds": 0}, "structure_from_the_learned_potentials": {"cell_angstrom": [10.5, 10.5, 29.0], "elements": "Si O O Si O O O O O O O O O O Si O O O O Si O Si O Si O O O Si O O Si O Si Si O O O O O Si O O Si Si Si Si Si O O O O O O Si Si O O O Si Si Si Si O O O O O O Si Si O O O O O Hf O O Hf Hf O O O Hf Hf O Hf O Hf O O Hf O O O O O O O O O O Hf Hf O Hf O Hf Hf Hf O O Hf O O O O O O O O Hf O O O O O O Hf O O Hf O Hf Hf O Hf O Hf Hf Hf O O O O Te O Te Sr Sr O O Sr Sr O O O O Sr O O Sr", "tags": "011000001100101101111111010100100110011011101011111001101100001100000110122221121212221222111222221221211121111121112211121121211222111122212122111111111111111111", "positions_angstrom": [[5.218, 5.362, 7.817], [0.694, 6.466, 11.785], [8.665, 3.672, 9.148], [4.324, 3.213, 5.928], [1.137, 1.319, 5.744], [6.629, 0.207, 5.946], [0.399, 10.289, 7.898], [4.559, 6.758, 7.258], [0.577, 5.24, 9.472], [7.673, 8.576, 16.46], [2.836, 3.386, 5.286], [2.194, 7.564, 6.474], [0.715, 8.059, 9.796], [7.838, 1.337, 8.063], [1.621, 2.084, 8.992], [9.02, 6.277, 9.851], [4.456, 1.588, 6.056], [9.048, 9.403, 9.552], [5.456, 7.519, 10.946], [9.35, 1.484, 12.104], [5.196, 5.423, 9.412], [3.916, 10.239, 9.075], [2.681, 0.812, 9.033], [5.546, 3.978, 15.584], [0.028, 6.51, 5.325], [0.074, 8.429, 16.49], [10.154, 7.907, 7.479], [0.096, 6.613, 10.298], [5.563, 3.87, 5.052], [4.366, 4.037, 7.35], [1.808, 2.824, 11.877], [4.326, 9.26, 6.105], [7.028, 4.199, 5.754], [9.525, 5.005, 8.928], [2.661, 9.982, 14.188], [3.38, 8.829, 8.47], [7.637, 2.713, 5.962], [4.422, 9.971, 10.608], [9.505, 10.334, 12.008], [1.472, 2.885, 6.022], [3.249, 6.042, 11.209], [8.931, 7.89, 11.826], [5.432, 9.057, 11.518], [0.607, 7.782, 6.155], [2.116, 5.843, 12.363], [0.201, 0.11, 6.276], [9.122, 8.624, 15.68], [5.609, 5.094, 12.015], [3.117, 2.1, 12.586], [8.578, 2.083, 13.326], [6.962, 9.58, 11.32], [1.792, 2.91, 7.614], [9.182, 0.542, 5.965], [4.866, 5.964, 10.92], [8.863, 2.058, 9.186], [9.522, 5.233, 7.375], [5.938, 5.446, 15.075], [2.088, 2.936, 10.287], [10.381, 8.952, 8.711], [7.81, 1.194, 6.462], [5.103, 0.162, 6.498], [3.623, 8.076, 7.044], [10.494, 1.864, 9.094], [8.486, 1.685, 10.703], [5.194, 0.178, 8.106], [0.514, 9.245, 5.441], [6.644, 5.122, 7.049], [0.252, 3.848, 5.549], [9.777, 5.136, 5.788], [8.567, 9.274, 11.138], [1.782, 4.271, 12.58], [8.309, 4.967, 5.066], [0.199, 1.804, 19.791], [5.487, 8.432, 22.124], [5.488, 5.714, 21.939], [1.99, 6.968, 23.521], [1.989, 5.714, 21.939], [5.238, 2.187, 18.68], [9.035, 5.88, 19.841], [5.485, 1.712, 23.512], [7.235, 9.791, 20.242], [3.735, 0.42, 23.877], [3.737, 10.046, 20.16], [7.236, 9.55, 22.41], [0.237, 4.305, 22.427], [1.984, 3.188, 22.13], [3.823, 8.548, 18.371], [7.233, 2.86, 23.947], [8.984, 1.713, 23.515], [8.986, 3.191, 22.134], [0.254, 9.783, 20.268], [3.749, 3.562, 18.344], [8.715, 2.041, 18.192], [7.236, 8.114, 23.943], [1.98, 0.464, 21.926], [8.99, 5.719, 21.945], [8.983, 0.466, 21.926], [1.988, 8.435, 22.123], [0.284, 7.064, 20.028], [0.234, 2.859, 23.948], [5.485, 0.462, 21.925], [7.228, 1.811, 20.15], [3.736, 4.302, 22.419], [1.867, 0.566, 19.805], [8.953, 4.542, 18.245], [5.516, 6.076, 19.836], [3.738, 8.116, 23.942], [1.973, 5.924, 19.764], [7.118, 3.266, 18.68], [0.136, 3.224, 18.307], [7.262, 7.095, 20.04], [3.674, 4.547, 20.197], [5.487, 6.966, 23.522], [5.033, 8.59, 13.117], [5.542, 7.371, 18.171], [2.483, 2.032, 18.608], [7.233, 0.418, 23.882], [3.74, 5.671, 23.894], [5.557, 9.86, 18.247], [5.333, 2.87, 14.355], [0.44, 1.992, 12.092], [3.737, 9.551, 22.406], [7.295, 4.548, 20.299], [6.808, 3.384, 16.481], [7.238, 5.671, 23.9], [3.794, 8.492, 16.195], [8.988, 8.437, 22.132], [1.888, 4.611, 18.136], [8.96, 0.713, 19.78], [5.487, 3.187, 22.128], [0.245, 5.672, 23.902], [1.983, 1.712, 23.514], [9.05, 9.802, 18.374], [5.603, 0.574, 19.824], [7.287, 8.55, 18.506], [8.982, 7.216, 18.279], [0.238, 9.553, 22.408], [0.232, 0.418, 23.883], [8.99, 6.97, 23.528], [0.228, 8.446, 18.524], [7.236, 4.305, 22.424], [0.244, 4.558, 20.247], [3.734, 2.86, 23.943], [0.241, 8.116, 23.941], [2.285, 6.635, 13.728], [4.416, 9.686, 14.684], [9.485, 10.03, 14.954], [5.048, 2.334, 12.56], [0.375, 8.458, 13.264], [2.829, 6.155, 15.958], [9.016, 7.319, 14.69], [5.298, 0.563, 13.018], [1.223, 0.307, 16.04], [8.473, 1.66, 15.611], [5.586, 4.728, 18.384], [4.082, 3.932, 16.35], [1.917, 9.823, 18.218], [3.756, 7.174, 19.97], [7.885, 5.911, 16.436], [0.262, 2.454, 16.546], [2.075, 7.288, 18.145], [7.095, 6.684, 13.053]]}, "structure_after_r2SCAN": {"cell_angstrom": [10.5, 10.5, 29.0], "elements": "Si O O Si O O O O O O O O O O Si O O O O Si O Si O Si O O O Si O O Si O Si Si O O O O O Si O O Si Si Si Si Si O O O O O O Si Si O O O Si Si Si Si O O O O O O Si Si O O O O O Hf O O Hf Hf O O O Hf Hf O Hf O Hf O O Hf O O O O O O O O O O Hf Hf O Hf O Hf Hf Hf O O Hf O O O O O O O O Hf O O O O O O Hf O O Hf O Hf Hf O Hf O Hf Hf Hf O O O O Te O Te Sr Sr O O Sr Sr O O O O Sr O O Sr", "tags": "011000001100101101111111010100100110011011101011111001101100001100000110122221121212221222111222221221211121111121112211121121211222111122212122111111111111111111", "positions_angstrom": [[5.218, 5.362, 7.817], [0.624, 6.456, 11.864], [8.629, 3.674, 9.132], [4.324, 3.213, 5.928], [1.137, 1.319, 5.744], [6.629, 0.207, 5.946], [0.399, 10.289, 7.898], [4.559, 6.758, 7.258], [0.357, 5.396, 9.633], [8.049, 8.797, 16.285], [2.836, 3.386, 5.286], [2.194, 7.564, 6.474], [0.628, 8.087, 9.85], [7.838, 1.337, 8.063], [1.63, 2.088, 8.991], [8.719, 6.266, 9.849], [4.456, 1.588, 6.056], [9.01, 9.465, 9.466], [5.424, 7.433, 10.957], [9.433, 1.48, 12.057], [5.208, 5.388, 9.405], [3.932, 10.229, 9.078], [2.699, 0.811, 9.082], [5.892, 4.057, 15.352], [0.028, 6.51, 5.325], [0.422, 8.551, 16.283], [10.154, 7.907, 7.479], [-0.244, 6.772, 10.502], [5.563, 3.87, 5.052], [4.366, 4.037, 7.35], [1.874, 2.821, 11.85], [4.326, 9.26, 6.105], [7.028, 4.199, 5.754], [9.416, 5.07, 8.951], [2.903, 10.009, 14.1], [3.38, 8.829, 8.47], [7.637, 2.713, 5.962], [4.501, 9.909, 10.583], [9.512, 10.314, 11.99], [1.472, 2.885, 6.022], [3.172, 5.958, 11.102], [9.233, 7.864, 11.544], [5.48, 8.976, 11.501], [0.607, 7.782, 6.155], [2.063, 5.811, 12.293], [0.201, 0.11, 6.276], [9.476, 8.811, 15.469], [5.516, 5.005, 11.983], [3.248, 2.187, 12.522], [8.695, 2.207, 13.232], [7.056, 9.364, 11.347], [1.792, 2.91, 7.614], [9.182, 0.542, 5.965], [4.786, 5.9, 10.891], [8.874, 2.074, 9.161], [9.522, 5.233, 7.375], [6.435, 5.441, 14.756], [2.096, 2.982, 10.259], [10.381, 8.952, 8.711], [7.81, 1.194, 6.462], [5.103, 0.162, 6.498], [3.623, 8.076, 7.044], [10.505, 1.876, 9.081], [8.533, 1.66, 10.679], [5.194, 0.178, 8.106], [0.514, 9.245, 5.441], [6.644, 5.122, 7.049], [0.252, 3.848, 5.549], [9.777, 5.136, 5.788], [8.647, 9.293, 11.046], [1.731, 4.245, 12.585], [8.309, 4.967, 5.066], [0.604, 1.979, 19.562], [5.882, 8.617, 21.921], [5.883, 5.898, 21.736], [2.385, 7.153, 23.318], [2.384, 5.899, 21.736], [5.611, 2.394, 18.53], [9.41, 6.071, 19.637], [5.88, 1.897, 23.31], [7.629, 9.986, 20.038], [4.13, 0.604, 23.674], [4.127, 10.214, 19.963], [7.631, 9.735, 22.207], [0.632, 4.49, 22.224], [2.379, 3.372, 21.928], [4.214, 8.712, 18.181], [7.628, 3.045, 23.744], [9.379, 1.897, 23.312], [9.382, 3.376, 21.931], [0.648, 9.965, 20.065], [4.141, 3.762, 18.144], [9.11, 2.25, 18.015], [7.631, 8.299, 23.74], [2.375, 0.649, 21.723], [9.386, 5.904, 21.742], [9.378, 0.65, 21.723], [2.384, 8.619, 21.92], [0.657, 7.247, 19.841], [0.63, 3.044, 23.745], [5.88, 0.646, 21.722], [7.616, 1.993, 19.951], [4.132, 4.487, 22.216], [2.266, 0.743, 19.593], [9.324, 4.756, 18.019], [5.92, 6.26, 19.639], [4.133, 8.301, 23.739], [2.35, 6.109, 19.578], [7.49, 3.445, 18.488], [0.502, 3.436, 18.119], [7.656, 7.29, 19.866], [4.072, 4.734, 19.992], [5.883, 7.151, 23.319], [5.136, 8.602, 13.109], [5.958, 7.56, 17.986], [2.916, 2.218, 18.436], [7.628, 0.603, 23.679], [4.135, 5.856, 23.691], [5.934, 10.058, 18.042], [5.512, 2.91, 14.202], [0.563, 1.877, 12.061], [4.133, 9.736, 22.203], [7.683, 4.734, 20.1], [7.101, 3.438, 16.297], [7.633, 5.856, 23.697], [4.16, 8.54, 16.037], [9.383, 8.622, 21.929], [2.269, 4.806, 17.943], [9.358, 0.905, 19.584], [5.882, 3.372, 21.925], [0.64, 5.857, 23.7], [2.378, 1.897, 23.311], [9.455, 10.019, 18.159], [5.984, 0.76, 19.626], [7.677, 8.75, 18.322], [9.353, 7.422, 18.1], [0.634, 9.738, 22.205], [0.627, 0.603, 23.68], [9.385, 7.154, 23.325], [0.608, 8.623, 18.326], [7.632, 4.49, 22.222], [0.627, 4.738, 20.042], [4.13, 3.045, 23.74], [0.637, 8.3, 23.738], [2.409, 6.659, 13.596], [4.677, 9.804, 14.573], [9.884, 10.23, 14.789], [5.18, 2.381, 12.418], [0.761, 8.62, 13.113], [2.966, 6.292, 15.816], [9.312, 7.542, 14.451], [5.407, 0.601, 12.86], [1.538, 0.505, 15.862], [8.832, 1.808, 15.519], [5.996, 4.93, 18.17], [4.457, 4.191, 16.154], [2.298, 10.013, 17.999], [4.148, 7.35, 19.762], [8.165, 6.15, 16.234], [0.656, 2.684, 16.357], [2.431, 7.479, 17.984], [7.346, 6.443, 12.686]]}, "run_times": ["melt and quench of 2 cells with the learned potential PET-MAD, 64 runs (162 atoms): 2,706 to 5,179 s each on 4 vCPUs (AMD EPYC, Intel Xeon).", "r²SCAN relaxation, 128 runs (162 atoms): 121 to 1,333 s each on 16 vCPUs (AMD EPYC, Intel Xeon).", "HSE06 single point, 4 runs (162 atoms): 609 to 1,243 s each on 16 vCPUs (AMD EPYC, Intel Xeon)."]}